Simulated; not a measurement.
{"formula": "Ca2CoWO6", "space_group": "R3", "property": "band gap", "method": {"name": "HSE06, without phonons or spin–orbit coupling, but for the values that name the coupling", "program": "dft", "known_error": "In our tests on 44 magnetic insulators of 3d metals, HSE06 missed the measured gap, mostly an edge of absorption, by 0.7 eV on average, and was usually too wide."}, "notes": ["Whether the gap is direct is judged in the zone of the magnetic cell, which is twice as large as the crystal's primitive cell and folds its bands.", "Excitations within a partly filled d shell can absorb light far below this gap.", "That is with the moments along c, and is only an estimate, since a magnet's band edges may be other states in the two methods.", "The remaining notes are on the crystal's structure and ground state.", "r²SCAN+U can choose the wrong magnetic order, or give one to a crystal that really has none."], "values": {"band_gap_eV": 3.35, "gap_type": "indirect", "least_direct_gap_eV": 3.58, "band_gap_with_spin_orbit_eV": 3.32, "sizes_of_the_largest_moments_within_atomic_spheres_μB": {"Co": 2.61}}, "structure": {"cell": {"a": 5.512, "c": 13.493}, "sites": [["Ca", "3a", 0, 0, 0], ["Ca", "3a", 0, 0, 0.5027], ["Co", "3a", 0, 0, 0.2388], ["W", "3a", 0, 0, 0.7358], ["O", "9b", 0.0114, 0.4241, 0.4776], ["O", "9b", 0.0937, 0.7354, 0.3152]], "relaxed_in": "r²SCAN+U (U = 2.3 eV on Co and 3 eV on W)", "starting_structure": "a calculated one from the Materials Project"}, "ground_state": {"method": "r²SCAN+U", "program": "dft", "energy_above_hull_meV_per_atom": 27, "band_gap_eV": 2.62, "band_gap_with_spin_orbit_eV": 2.59, "magnetic_order": "antiferromagnetic"}, "notes_on_the_results": {"notes": ["The gap with spin–orbit coupling is HSE06's, less the 0.03 eV that the coupling takes from the gap in r²SCAN+U on this structure.", "The remaining notes are on the crystal's structure and ground state.", "The crystal lies 27 meV per atom above another structure of this formula, a measured one (COD 7222332) in space group P2_1/c."]}, "run_times": {"this_property": ["HSE06 single point (20 atoms, 32 k-points, spin-polarised): 46 s on 16 vCPUs (AMD EPYC)."]}}